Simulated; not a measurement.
{"series": "Knocking atoms off bare W(110), then modified (added O: 3 in the cell, or 3.5 per nm²), along the normal", "what_changes": "the kicked atoms", "about": "These values are gathered from the members' own records, and the series may have further members that aren't given here. A pair of members is compared in the methods that have both. The methods disagree on it if two put it in opposite orders, each by more than any stated margin, and it's otherwise too close to tell if one is within that margin. Signs are counted likewise. A percentage is null where the mean size is within the margin. Agreement between methods doesn't show that they're right.", "quantities": [{"quantity": "the least kick that takes it off, in eV", "methods_and_checks": ["Molecular dynamics in r²SCAN in VASP, on few k-points, with each threshold found to within 3%. Where surfaces are compared, each has one site, chosen for its few bonds to the host, and beside a foreign atom if any is. It needn't be the easiest site. A group's atoms all get the same velocity, and the threshold for a recoil of just one of them could be quite different. A sample was searched again in other functionals. Three thresholds in r²SCAN were checked against electron-beam damage. A threshold's largest part is the energy to free an atom, which was checked by 24 elements' cohesive energies, without zero-point or spin–orbit terms. In r²SCAN those are a mean of 0.36 eV (6%) off, and the differences between elements 0.51 eV (25%), of which 94% have the right sign. The three thresholds meet the marks that were set beforehand, but those differences miss theirs, of 20%, so a comparison between elemental solids is rough."], "members": [{"member": "O from atom 60, with 3 bonds to W", "r²SCAN": 7.59}, {"member": "W from atom 48, with 11 bonds to O and W", "note": "It probably has to squeeze past another atom.", "r²SCAN": 11.7}, {"member": "WO from atom 48, with 12 bonds to W", "note": "W leaves.", "r²SCAN": 11.5}]}, {"quantity": "the frozen removal energy, in eV", "methods_and_checks": ["In VASP, on few k-points. The energy to take the kicked atoms far away with every atom frozen, theirs and the slab's, as single points on the r²SCAN structure. The slab and the free atoms are each neutral, and each the lowest that a few starting spins led to. The other methods start from r²SCAN's electronic states, and only rVV10 has long-range dispersion. Nothing relaxes, so it's more than a desorption energy. It can't be measured."], "members": [{"member": "O from atom 60, with 3 bonds to W", "r²SCAN": 7.49, "r²SCAN+rVV10": 7.59, "PBEsol": 8.07, "RPBE": 6.99}, {"member": "W from atom 48, with 11 bonds to O and W", "r²SCAN": 10.55, "r²SCAN+rVV10": 10.97, "PBEsol": 11.86, "RPBE": 9.77}, {"member": "WO from atom 48, with 12 bonds to W", "r²SCAN": 13.06, "r²SCAN+rVV10": 13.54, "PBEsol": 13.99, "RPBE": 11.56}], "agreement": {"margin": 0.1, "all methods": {"on_each_member's_sign": {"agree": 3, "disagree": 0}, "on_each_pair's_order": {"agree": 3, "disagree": 0}}, "r²SCAN+rVV10 against r²SCAN": {"on_each_member's_sign": {"agree": 3, "disagree": 0}, "on_each_pair's_order": {"agree": 3, "disagree": 0}, "mean_difference": 0.333, "mean_absolute_difference_as_percent_of_the_mean_size": 3.2, "mean_absolute_difference_in_changes_between_members_as_percent_of_their_mean_size": 6.8}, "PBEsol against r²SCAN": {"on_each_member's_sign": {"agree": 3, "disagree": 0}, "on_each_pair's_order": {"agree": 3, "disagree": 0}, "mean_difference": 0.94, "mean_absolute_difference_as_percent_of_the_mean_size": 9.1, "mean_absolute_difference_in_changes_between_members_as_percent_of_their_mean_size": 13.1}, "RPBE against r²SCAN": {"on_each_member's_sign": {"agree": 3, "disagree": 0}, "on_each_pair's_order": {"agree": 3, "disagree": 0}, "mean_difference": -0.927, "mean_absolute_difference_as_percent_of_the_mean_size": 8.9, "mean_absolute_difference_in_changes_between_members_as_percent_of_their_mean_size": 18.0}}}]}